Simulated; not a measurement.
{"formula": "PtGeSe", "space_group": "Pca2_1", "property": "elastic stiffness", "method": {"name": "r²SCAN, from the stresses under strains of about 1% with the atoms relaxed, at 0 K", "program": "dft", "known_error": "In our tests of r²SCAN on semiconductors and insulators without moments, the bulk modulus was typically 6% from the measured one (167 crystals), and the shear modulus 4%, mostly too high (57)."}, "notes": ["The constants are the independent ones, in Voigt's notation, with x along a and y in the plane of a and b.", "The first three moduli are a polycrystal's, as Hill's means of Reuss's and Voigt's bounds, and they give the sound speeds and the Debye temperature. The hydrostatic bulk modulus is a single crystal's, in the limit of zero pressure. The minimum conductivity is Cahill's estimate of what vibrations alone would carry in the same solid fully disordered, at high temperature, and isn't the crystal's.", "An elastically stable crystal can still have unstable vibrations.", "The values leave out spin–orbit coupling."], "values": {"bulk_modulus_GPa": 134, "shear_modulus_GPa": 77.2, "young_modulus_GPa": 194, "poisson_ratio": 0.26, "elastically_stable": true, "elastic_constants_GPa": {"C11": 271, "C12": 69.1, "C13": 66.9, "C22": 258, "C23": 61.8, "C33": 279, "C44": 62.9, "C55": 65.9, "C66": 63.9}, "density_g_per_cm3": 10.3, "hydrostatic_bulk_modulus_GPa": 134, "bulk_modulus_bounds_GPa": [134, 134], "shear_modulus_bounds_GPa": [75.3, 79.2], "universal_anisotropy_index": 0.26, "bulk_over_shear_modulus": 1.73, "young_moduli_along_x_y_z_GPa": [243, 233, 254], "linear_compressibilities_along_x_y_z_per_TPa": [2.42, 2.65, 2.42], "longitudinal_sound_speed_km_per_s": 4.79, "transverse_sound_speed_km_per_s": 2.73, "mean_sound_speed_km_per_s": 3.04, "debye_temperature_K": 342, "minimum_lattice_thermal_conductivity_W_per_m_K": 0.81}, "measured": ["Measured: density 10.57 g/cm³ (X-ray density)."], "structure": {"cell": {"a": 6.054, "b": 6.111, "c": 6.025}, "sites": [["Pt", "4a", -0.0095, 0.2605, 0], ["Ge", "4a", 0.1177, 0.6253, 0.1212], ["Se", "4a", 0.1166, 0.1368, 0.3886]], "relaxed_in": "r²SCAN", "starting_structure": "a measured one from the Crystallography Open Database"}, "ground_state": {"method": "r²SCAN", "program": "dft", "energy_above_hull_meV_per_atom": 0, "magnetic_order": "none"}, "notes_on_the_results": {"notes": ["The remaining notes are on the crystal's structure and ground state.", "At its size, the gap in r²SCAN is typically 20 to 40% too narrow, by our tests, and can be under half the real one."]}, "run_times": {"this_property": ["r²SCAN relaxation in a fixed cell for the elastic constants, 6 runs (12 atoms, 250 k-points, 4 steps): 29 to 63 s each on 16 vCPUs, summing to 4.4 min."]}}